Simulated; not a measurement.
{"material": "amorphous Zr₃₁Hf₂₈Ta₂₃Ti₁₈ oxide", "nominal_atomic_percent": {"Hf": 8.99, "O": 67.9, "Ta": 7.38, "Ti": 5.78, "Zr": 9.95}, "how_its_cells_were_made": "The learned potential PET-MAD-S 1.6 cooled 6 melts of about 100 atoms (starting temperature 4200 to 4500 K) at 92 to 290 K/ps, with its pressure corrected to DFT's, to 45% of their starting temperature, and then to 300 K in a few ps. VASP, in r²SCAN+rVV10 without spin, then relaxed each glass's atoms and volume at 0 K. Springs kept the hot anions from pairing. So fast a quench leaves more disorder than a real glass has, and the composition may really crystallise or unmix.", "cell": "Number 6 of 6. One cell's values scatter about the glass's.", "atoms_in_the_cell": {"Hf": 9, "O": 65, "Ta": 6, "Ti": 6, "Zr": 10}, "structure": {"method": "A learned potential's quench, last relaxed in r²SCAN+rVV10 by our DFT code.", "cubic_cell_side_angstrom": 10.359, "positions_angstrom": {"Hf": [[5.82, 0.77, 0.72], [4.7, 7.63, 4.4], [2.5, 7.61, 9.78], [0.12, 3.44, 4.67], [10.17, 0.08, 4.67], [5.62, 7.91, 0.5], [1.42, 2.31, 7.42], [5.43, 5.39, 8.15], [0.65, 5.27, 7.5]], "O": [[5.17, 6.96, 2.59], [4.24, 3.78, 1.56], [6.53, 9.62, 9.88], [1.66, 3.85, 3.27], [4.61, 0.94, 9.41], [4.65, 3.72, 9.04], [4.02, 0.81, 1.68], [3.04, 1.33, 6.76], [7.08, 5.96, 6.75], [3.49, 6.02, 8.67], [8.61, 0.12, 2.51], [9.48, 4.26, 3.03], [8.17, 0.26, 5.08], [8.96, 7.48, 7.81], [7.05, 4.77, 9.4], [4.84, 7.21, 6.47], [3.09, 6.09, 4.61], [4.29, 8.62, 9.06], [1.43, 0.92, 1.63], [10.06, 2.39, 8.54], [7.69, 1.12, 8.05], [1.16, 6.77, 6.25], [1.89, 3.89, 6.01], [3.92, 2.69, 4.31], [2.94, 8.31, 3.66], [9.38, 4.91, 8.7], [2.58, 0.71, 3.92], [7.12, 8.96, 7.04], [7.06, 6.44, 1.12], [0.26, 6.38, 2.94], [2.02, 9.06, 8.32], [8.74, 8.1, 10.22], [10.07, 1.78, 3.48], [2.04, 5.84, 0.57], [9.68, 3.03, 0.83], [9.53, 8.18, 5.34], [6.74, 8.25, 4.59], [9.47, 0.18, 10.29], [6.42, 7.16, 8.97], [1.98, 3.23, 0.67], [5.79, 1.64, 5.72], [4.48, 9.87, 6.79], [8.54, 7.93, 2.62], [9.88, 9.96, 7.54], [7.92, 6.0, 4.39], [9.76, 4.64, 6.07], [0.84, 6.95, 8.72], [6.18, 9.34, 1.88], [7.21, 4.29, 2.28], [1.32, 9.27, 5.69], [7.37, 3.35, 7.11], [1.86, 4.02, 8.59], [0.28, 1.72, 5.88], [3.72, 8.39, 1.0], [7.25, 2.14, 0.38], [4.74, 5.85, 0.33], [1.99, 1.18, 9.01], [1.26, 8.7, 0.72], [4.92, 9.78, 4.23], [0.59, 9.21, 3.18], [4.87, 4.43, 6.41], [8.07, 2.9, 4.71], [5.32, 4.89, 4.0], [9.41, 5.74, 0.74], [6.51, 1.33, 2.84]], "Ta": [[4.09, 0.85, 5.18], [3.28, 4.47, 10.04], [8.33, 6.29, 9.49], [0.53, 8.41, 7.28], [5.54, 5.14, 2.03], [8.54, 6.07, 2.56]], "Ti": [[7.01, 9.95, 3.41], [7.9, 7.52, 5.87], [7.48, 1.61, 6.22], [5.42, 8.47, 7.57], [3.59, 4.41, 5.12], [3.48, 0.13, 8.36]], "Zr": [[6.92, 4.47, 5.38], [1.24, 7.47, 4.35], [0.52, 1.61, 10.35], [9.72, 9.09, 1.41], [8.14, 2.99, 9.01], [8.27, 9.54, 8.73], [2.57, 9.62, 2.15], [8.33, 2.39, 2.46], [0.66, 4.64, 1.57], [2.87, 2.31, 2.48]]}}, "density": {"method": "The volume that VASP's r²SCAN+rVV10 gave after the learned potential's quench.", "known_error": "It was 4% from the measured density (root mean square) in 45 oxide glasses and dense films.", "g_per_cm3": 7.37}, "thermal_conductivity": {"method": "Calculated by the harmonic theory of Allen and Feldman, in r²SCAN+rVV10 without spin, by our plane-wave PAW DFT code. That relaxed the cell's atoms again at its volume, to 0.003 eV/Å, and found its force constants by perturbation theory, at 500 eV and Γ. They were interpolated to 4×4×4 wavevectors, with the long-ranged forces of the Born charges. A mode's diffusivity sums its couplings to the others by the heat flux, and we gave that sum's delta function a Gaussian's standard deviation of 1.2 meV, which is four spacings of the lower half of the modes. The modes have Bose–Einstein statistics, and the structure is frozen at every temperature. Anharmonicity, the long free paths of sound waves, any electrons' heat and a film's interfaces are left out.", "known_error": "It usually reads low, and it failed its check on films. For about 55 bulk oxide glasses at room temperature, it gave a median 0.8 of the measured value, and 0.65 to 1.1 for eight in ten. About a quarter of those were measured as diffusivities, which we multiplied by our own heat capacities. For 19 oxide and nitride films the median was 0.8 too, but that range was 0.5 to 1.6, and it predicted the changes between one laboratory's films no better than assuming none. In–Zn and In–Ga–Zn oxides read 0.45 to 0.75, and no oxide of Hf or Zr could be checked. Other temperatures are nearly unchecked, and the cold values can be much lower still, as Si₃N₄'s was at 100 K.", "cautions": ["Some of these results are doubtful; see the notes after them."], "at_300_k_w_per_m_k": 1.02, "along_x_y_and_z_at_300_k_w_per_m_k": [0.98, 0.991, 1.09], "by_temperature_w_per_m_k": {"100 K": 0.473, "150 K": 0.675, "200 K": 0.828, "250 K": 0.94, "300 K": 1.02, "400 K": 1.12, "500 K": 1.18, "600 K": 1.22}, "notes_on_the_results": {"cautions": ["In this cell, the Bragg reflections are near or over our limit for a glass, so there may be some crystalline order.", "In this cell, some interpolated modes away from Γ are imaginary, and are left out.", "In this cell, halving or doubling the Gaussian changes the value at 100 K by 16%."]}}, "dielectric_response": {"method": "Perturbation theory in r²SCAN+rVV10 by our DFT code, on a shifted 2×2×2 mesh, with the ions' part from the harmonic modes at Γ. One soft mode can dominate that part in a cell.", "known_error": "These weren't themselves checked against measurements. In 356 oxide cells both constants were a median 2% above those of a method in VASP, whose static constant erred by about 25% against measured oxides. That one was 1.6 to 1.8 times too high for five of nine films with much La or Zr, and only 0.4 to 0.6 of the four highest measured constants, those of Nb₂O₅, SrTa₂O₆, LaLuO₃ and a bismuth borate.", "electronic_dielectric_constant": 5.02, "static_dielectric_constant": 31.9, "mean_born_charges_e": {"Hf": 5.23, "O": -2.57, "Ta": 6.06, "Ti": 4.95, "Zr": 5.42}}, "notes_on_the_results": {"remarks": ["1 of the 6 melts showed Bragg peaks at first, and ended amorphous only when cooled again, faster."]}, "run_times": ["r²SCAN+rVV10 relaxation, perturbation theory with a field and Allen–Feldman sums in our DFT code (96 atoms): 549 s on 16 vCPUs (AMD EPYC)."]}